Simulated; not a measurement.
{"formula": "NdSF", "space_group": "P4/nmm", "property": "point defect", "of": {"defect": "interstitial S"}, "method": {"name": "HSE06 supercell at one k-point, with the atoms held where r²SCAN left them after a search in PBEsol, and corrected for its size", "program": "VASP 6.6.1, with our DFT code for the band gap and the permittivities, and pydefect 0.10.1 for the correction"}, "notes": ["Charges from +2 to −2 were calculated, in a supercell of 48 atoms whose images lie 10.5 Å apart. There, at one mean-value k-point, away from Γ, VASP relaxed 22 defect structures with PBEsol, and then, with r²SCAN, the best at each charge that the defect held. A relaxation stops, often at its first step in the second functional, once it is predicted to gain under 4 meV more in the first or 8 meV in the second, and that gain is counted. One that runs out of steps may have up to 50 meV left. The size correction (after Kumagai and Oba) uses a static permittivity of 13.6 to 15.6 by axis.", "Only its likeliest places were calculated, so a lower one may have been missed. Only the nearest neighbours are listed, so longer bonds may be left out.", "The remaining notes are on the crystal's structure and ground state.", "Nd is calculated as trivalent, with its 4f electrons held in the core, so their moment and levels are left out. Its PAW file is pslibrary's, regenerated with an added f projector that was set by agreement with VASP.", "The gap in r²SCAN is typically 20 to 30% too narrow, by our tests."], "structure": {"origin_choice": 2, "cell": {"a": 3.946, "c": 6.935}, "sites": [["Nd", "2c", 0.25, 0.25, 0.2281], ["S", "2c", 0.25, 0.25, 0.6487], ["F", "2a", 0.75, 0.25, 0]], "relaxed_in": "r²SCAN", "starting_structure": "a measured one from the Crystallography Open Database"}, "values": {"host_band_gap_eV": 2.16, "stable_charges": [2, 0], "further_charges_may_be_stable": true, "transition_levels": [{"charges": "+2/0", "above_valence_band_eV": 0.64, "below_conduction_band_eV": 1.52}]}, "ground_state": {"method": "r²SCAN", "program": "our DFT code", "energy_above_hull_meV_per_atom": 0, "magnetic_order_without_4f_moments": "none"}, "notes_on_the_results": {"notes": ["VASP then ran HSE06 on three of the defect's structures and on the perfect cell, with the atoms held. Those are the states that were stable in r²SCAN or might become so, and the hybrid hasn't tested any other charge. The valence-band top is the perfect cell's highest level, moved by r²SCAN's step from its k-point to the true top, and the gap of 2.2 eV is HSE06's by our DFT code. The 4f electrons of Nd are held in the core, so any band edge, level or trapping that they would bring is left out.", "As the Fermi level rises through the gap, the defect's charge goes from +2 to 0. (+2/0) lies 0.64 eV above the valence-band top and 1.52 eV below the conduction-band bottom. It takes more than one electron at once, but there the charge +1 lies 0.03 eV higher, so near that a negative U isn't shown. No negative state was found to be stable in the gap.", "Counting from the valence-band top, the study from r²SCAN's energies, in the same gap, has (+2/+1) at 0.65 eV; (+1/0) at 0.71 eV.", "At a charge of 0, it has 1 S at 2.02 Å, and one S atom has moved 0.8 Å away from it. At a charge of +2, it has 3 S at 2.03 to 2.47 Å."], "on_the_method": {"known_error": "This sort of defect wasn't checked systematically, but donors' levels deeper than 0.1 eV were 0.3 eV from measured ones on average, and anion vacancies' 0.5 eV."}}, "run_times": {"this_property": ["Our DFT code, r²SCAN single point (6 atoms, 96 k-points): 5 s on 4 vCPUs (Intel Xeon).", "Our DFT code, HSE06 single point with band energies (6 atoms, 108 k-points, bands at 2 k-points): 45 s on 16 vCPUs (Intel Xeon).", "Our DFT code, r²SCAN single point with band energies (6 atoms, 216 k-points, bands at 4 k-points): 6 s on 4 vCPUs (Intel Xeon).", "Our DFT code, r²SCAN DFPT Γ-point phonons, permittivity and Born charges with their ground state (6 atoms, 128 k-points, 128-point k-mesh for the field's response in a reduced basis, 1,008-point k-mesh for the sum of the electric susceptibility): 4.0 min on 4 vCPUs (Intel Xeon).", "pydefect, finite-size charge corrections, 19 runs: 1 to 3 s each on 4 vCPUs (AMD EPYC), summing to 35 s.", "Its runs, timed or not, include those on the perfect crystal, and the semilocal search for the defect's structures."]}}